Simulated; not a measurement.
{"formula": "Dy3NS3", "space_group": "Pnma", "property": "electric field gradients and quadrupole couplings", "method": {"name": "r²SCAN", "program": "our DFT code", "known_error": "In our tests on 74 crystals, 83 quadrupole couplings of various elements lay typically 10% from the measured ones, and within 25% four times in five, though small ones can be far off."}, "notes": ["The gradients are for atoms at rest. Vzz is the tensor's principal value of largest size. A coupling is the size of eQVzz/h, for the isotope's tabulated quadrupole moment Q (Stone, IAEA, INDC(NDS)-0833, 2021). A site's number counts its element's sites in the structure's order.", "Any hyperfine field from the 4f moments of Dy is left out.", "The remaining notes are on the crystal's structure and ground state.", "Dy is calculated as trivalent, with its 4f electrons held in the core, so their moment and levels are left out. Its PAW file is pslibrary's, regenerated with an added f projector that was set by agreement with VASP.", "The gap in r²SCAN is typically 20 to 30% too narrow, by our tests."], "caution": "Some of these results are doubtful; see the notes after them.", "values": {"sites": {"Dy1": {"Vzz_1e21_V_per_m2": null}, "Dy2": {"Vzz_1e21_V_per_m2": null}, "Dy3": {"Vzz_1e21_V_per_m2": null}, "N": {"Vzz_1e21_V_per_m2": 1.12, "asymmetry": 0.82, "Vzz_axis": "towards a neighbouring Dy", "isotope": "14N", "quadrupole_coupling_size_MHz": 0.555, "highest_NQR_line_MHz": 0.53}, "S1": {"Vzz_1e21_V_per_m2": 0.57, "asymmetry": 0.01, "isotope": "33S", "quadrupole_coupling_size_MHz": 0.964, "highest_NQR_line_MHz": 0.482}, "S2": {"Vzz_1e21_V_per_m2": -2.35, "asymmetry": 0.08, "isotope": "33S", "quadrupole_coupling_size_MHz": 3.95, "highest_NQR_line_MHz": 1.97}, "S3": {"Vzz_1e21_V_per_m2": -2.35, "asymmetry": 0.28, "isotope": "33S", "quadrupole_coupling_size_MHz": 3.95, "highest_NQR_line_MHz": 2.0}}}, "structure": {"cell": {"a": 11.92, "b": 3.814, "c": 12.867}, "sites": [["Dy", "4c", 0.0486, 0.25, 0.1425], ["Dy", "4c", 0.065, 0.25, 0.6323], ["Dy", "4c", 0.2104, 0.25, 0.8591], ["N", "4c", 0.0335, 0.25, 0.7982], ["S", "4c", 0.0942, 0.25, 0.4015], ["S", "4c", 0.2764, 0.25, 0.1915], ["S", "4c", 0.3674, 0.25, 0.4902]], "relaxed_in": "r²SCAN", "starting_structure": "a calculated one from the Materials Project"}, "ground_state": {"method": "r²SCAN", "program": "our DFT code", "energy_above_hull_meV_per_atom": 6, "magnetic_order_without_4f_moments": "none"}, "notes_on_the_results": {"notes": ["In 10²¹ V/m², Vzz comes out as +19.8 (asymmetry 0.89) at Dy1, −14.7 (asymmetry 0.09) at Dy2 and −7.15 (asymmetry 0.83) at Dy3. That isn't given as a value, since the 4f electrons are frozen as a round shell, which leaves out their own gradient.", "By Löwdin's projections, N's p orbital along the axis of Vzz holds 1.39 electrons, and the two across it 1.41 each on average. These counts move charge from anions to cations, so they compare only between sites with like neighbours, and to about 0.03 electron. In our tests an imbalance of under 0.2 electron followed the gradient poorly.", "Where the asymmetry is near 1, Vzz's sign and axis say little.", "The remaining notes are on the crystal's structure and ground state.", "Learned potentials relaxed some other structures of this formula and put them higher, and DFT didn't calculate them, so one may still be lower."]}, "run_times": {"this_property": ["Our DFT code, r²SCAN single point with electric field gradients (28 atoms, 84 k-points): 13 s on 16 vCPUs (AMD EPYC).", "Our DFT code, r²SCAN single point (28 atoms, 84 k-points): 20 s on 16 vCPUs (AMD EPYC).", "Together these used 8.8 vCPU-minutes."]}}